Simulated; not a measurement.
{"formula": "V(SO4)2", "space_group": "P1", "property": "magnetic ordering temperature, exchange couplings and magnons", "method": {"name": "r²SCAN+U (U = 1 eV on V) fit to collinear orders' energies, with a classical Monte Carlo", "program": "The DFT code and UppASD 6.0.2", "known_error": "On oxides and fluorides with a U it was mostly too low, and came within a quarter of the measured ordering temperature for 7 of 9 in our first test but only 1 of 11 in a second, where it gave 0.1 to 2 times the measured one, and it was far too high for a ferromagnetic iodide."}, "notes": ["These values belong to the calculated collinear order, which may well not be the real one, and another order would have others.", "The couplings are from the energies of collinear orders, with the relaxed crystal held. 27 runs were made, in cells of up to 66 atoms. The k-meshes have 24 to 48 points.", "The Curie–Weiss temperature is much rougher than an ordering temperature, and can have the wrong sign where couplings compete.", "A coupling's neighbours are the number of such pairs that an atom of its first site has, on average.", "With the same couplings, quantum spins S would have mean-field and Curie–Weiss temperatures (S + 1)/S times as large as these classical ones.", "With a U the couplings and magnons may still be too strong. Classical spins order too low, which can hide that in the temperature.", "An element's sites are numbered as they come in the structure.", "The remaining notes are on the crystal's structure and ground state.", "r²SCAN+U can choose the wrong magnetic order, or give one to a crystal that really has none.", "A U can give moments to a compound with one d electron that really has none, as it does the metal SrVO₃, and VO₂, whose ions really pair.", "With a U, an order of the d orbitals can distort a crystal far more than it really does."], "caution": "The crystal's structure or ground state is in some doubt; see the notes after the results.", "structure": {"cell": {"a": 8.161, "b": 8.216, "c": 8.699, "alpha": 117.21, "beta": 90.6, "gamma": 119.67}, "sites": [["V", "1a", 0, 0, 0], ["V", "1a", 0.1926, 0.4248, 0.6232], ["V", "1a", 0.4939, 0.9918, 0.4883], ["S", "1a", 0.1074, 0.4914, 0.3037], ["S", "1a", 0.3066, 0.2103, 0.8011], ["S", "1a", 0.3687, 0.1959, 0.3062], ["S", "1a", 0.5879, 0.9146, 0.8116], ["S", "1a", 0.8207, 0.9457, 0.3181], ["S", "1a", 0.8854, 0.5031, 0.818], ["O", "1a", 0.0828, 0.5624, 0.7806], ["O", "1a", 0.1383, 0.3233, 0.1671], ["O", "1a", 0.1564, 0.055, 0.8521], ["O", "1a", 0.1916, 0.0081, 0.1381], ["O", "1a", 0.1973, 0.2925, 0.7522], ["O", "1a", 0.2001, 0.5433, 0.4879], ["O", "1a", 0.2446, 0.7014, 0.3137], ["O", "1a", 0.2897, 0.2608, 0.4588], ["O", "1a", 0.322, 0.0609, 0.6314], ["O", "1a", 0.4491, 0.0789, 0.3386], ["O", "1a", 0.474, 0.6772, 0.7536], ["O", "1a", 0.4859, 0.3873, 0.9435], ["O", "1a", 0.5126, 0.37, 0.2885], ["O", "1a", 0.5255, 0.0385, 0.9382], ["O", "1a", 0.5589, 0.9151, 0.6351], ["O", "1a", 0.6109, 0.8628, 0.3151], ["O", "1a", 0.722, 0.3041, 0.6504], ["O", "1a", 0.8004, 0.0025, 0.8658], ["O", "1a", 0.8334, 0.9501, 0.1457], ["O", "1a", 0.8674, 0.6859, 0.8388], ["O", "1a", 0.8847, 0.484, 0.9718], ["O", "1a", 0.8868, 0.8229, 0.3344], ["O", "1a", 0.9074, 0.4221, 0.2791], ["O", "1a", 0.9323, 0.184, 0.469]], "relaxed_in": "r²SCAN+U (U = 1 eV on V)", "starting_structure": "a calculated one from the Materials Project"}, "values": {"curie_temperature_K": 11, "mean_field_temperature_K": 22, "curie_weiss_temperature_K": 20, "model_keeps_the_order": true, "magnon_bandwidth_meV": 22, "spin_wave_stiffness_meV_Å2": 35, "exchange_stiffness_pJ_per_m": 0.1, "mean_spins_with_what_they_induce_μB": {"V1": 1.0, "V2": 1.0, "V3": 1.0}, "chief_couplings": [{"pair": "V1–V2", "distance_Å": 4.6, "neighbours": 1, "J_meV": 3.74}, {"pair": "V1–V2", "distance_Å": 5.37, "neighbours": 1, "J_meV": 0.51}, {"pair": "V1–V2", "distance_Å": 5.53, "neighbours": 1, "J_meV": 0.3}, {"pair": "V1–V2", "distance_Å": 5.57, "neighbours": 1, "J_meV": 0.29}, {"pair": "V2–V3", "distance_Å": 4.74, "neighbours": 1, "J_meV": 0.38}, {"pair": "V2–V3", "distance_Å": 4.78, "neighbours": 1, "J_meV": 0.22}, {"pair": "V2–V3", "distance_Å": 5.0, "neighbours": 1, "J_meV": 0.33}, {"pair": "V1–V3", "distance_Å": 5.87, "neighbours": 1, "J_meV": 0.29}, {"pair": "V1–V3", "distance_Å": 5.95, "neighbours": 1, "J_meV": 0.19}, {"pair": "V1–V3", "distance_Å": 6.0, "neighbours": 1, "J_meV": 0.32}, {"pair": "V1–V3", "distance_Å": 6.01, "neighbours": 1, "J_meV": 0.56}, {"pair": "V1–V3", "distance_Å": 6.04, "neighbours": 1, "J_meV": 0.25}, {"pair": "V1–V3", "distance_Å": 6.13, "neighbours": 1, "J_meV": 0.23}, {"pair": "V2–V2", "distance_Å": 8.16, "neighbours": 2, "J_meV": 0.07}]}, "ground_state": {"method": "r²SCAN+U", "program": "dft", "energy_above_hull_meV_per_atom": 18, "magnetic_order": "ferromagnetic", "kind_of_order_is_decided_in_this_method": false}, "notes_on_the_results": {"notes": ["They are fitted to E = −Σ J e·e over pairs of unit vectors, so a positive J favours parallel spins. There are 16 couplings, out to 8.2 Å, which take in those of longer bonds. Of the couplings, 2 are too small to tell from none, and taken as none. The fit misses the energies by 0.02 meV per spin, where those energies span 4.5 meV per spin.", "All of one atom's couplings add up to: V1 +6.69, V2 +5.91, V3 +2.76 meV.", "In the model this order is stable against every small turn, so no spiral, canting or other order lies lower.", "The magnons are from linear spin-wave theory without anisotropy. Their stiffness is the geometric mean of three principal values that run from 27 to 49 meV Å².", "The remaining notes are on the crystal's structure and ground state.", "The crystal's relaxation began in space group R3 with 33 atoms in the primitive cell, and didn't keep that symmetry.", "The crystal lies 18 meV per atom above another structure of this formula, one from the Materials Project in space group Pbca.", "The magnetic order is undecided, since the lowest states are too close to rank with confidence.", "The gap depends on the order: in r²SCAN+U and on the same k-points, another state, with opposed spins and no net moment, has a gap that is 0.11 eV wider."]}, "run_times": {"this_property": ["r²SCAN+U single point, 27 runs (spin-polarised): from 35 s (33 atoms, 48 k-points) to 99 s (66 atoms, 24 k-points) on 16 vCPUs (AMD EPYC), summing to 30 min.", "UppASD, classical Heisenberg Monte Carlo temperature scan with the model's ground state and spin waves (3 spins and 14 couplings per cell, supercells of some thousands of spins): 21 s on 16 vCPUs (AMD EPYC).", "Together these used 8.0 vCPU-hours."]}}